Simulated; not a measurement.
{"step": "Ru(tmm)(CO)3* → Ru(tmm)(CO)2* + CO*", "covered_by": "O*, 16 in the cell, or 10.1 a nm²", "abbreviations": {"tmm": "trimethylenemethane, C4H6"}, "face": "Ru(0001)", "about": "Part of a network of reactions for the thermal atomic layer deposition of Ru on itself. The slab was cut from the crystal at rev-vdW-DF2's lattice (a = 2.711, c = 4.276 Å), and is 6.4 Å thick, with its lowest 50% of atoms held. In rev-vdW-DF2's tests of this slab with Cl, CO and an adatom, a finer k-mesh than the energies' moved an energy of adsorption by up to 0.01 eV (0.5%), a wider cell (where the site was the same) by 0.01 eV (0.6%), and more held layers by 0.07 eV (3.3%), where the percentages are of those energies' mean size.", "method": "Plane-wave PAW DFT in our DFT code. rev-vdW-DF2 made the structures and vibrations, from starts that learned potentials proposed, and r²SCAN+rVV10, optB88-vdW and RPBE are single points on those structures. optB88-vdW is close kin to rev-vdW-DF2, so their agreement shows little. RPBE has no dispersion, so it binds large fragments too weakly, to the slab and to each other. A star marks what is adsorbed. Energies are electronic, with no zero-point energy unless they say so. PET-MAD ran with D3 dispersion. The slab is Ru100, with its lowest 50 atoms held, in a cell of 1.59 nm² by 25 Å, with a dipole correction. Its k-mesh is 2×2 shifted for structures and 3×3 shifted for energies, which are extrapolated from a Gaussian smearing of 0.2 eV. Each energy had a search for lower electronic states. rev-vdW-DF2's also tested for a magnet, and the other methods have spin only where it found one. In a bond or a structure the slab's atoms are marked (s) and the layer's (l), and z is from the slab's highest atom under the layer alone. Atoms count as bonded within 1.22 times the sum of their covalent radii plus 0.1 Å, and hollows of different stacking aren't told apart. Wavenumbers are with the slab held still, so by the reduced mass the stretch of a bond to one of its atoms is too low, by up to about half where that atom is much the lighter. The layer is held still too, so the stretch of a heavy atom's bond to one of its light atoms can be several times too low. The layer's copies are spectators, and whatever the equation names is added to them. Every structure has that same count, which stay whole on the slab but are arranged anew, and its energy is taken against the layer alone, as its own search arranged it, which needn't be the lowest way. What is added can squeeze the spectators into the rest of a small cell, which can cost more than on a wide face at this coverage. Only a metal atom that is added, bare or in a complex, may bond to spectators, and not if one of its ligands is their like. Any other bond to one counts as another species, and so as another step. Whether such a layer would form, or last at a process's temperature, isn't tested here. Each reactant and product is at its lowest found, in a cell of its own with the whole layer. But Ru(tmm)(CO)3* was sought by landing the free molecule, so a lower form may lie behind a barrier. A path may pass through such a form, and the values still count from the given one.", "the_layer_alone_in_rev-vdW-DF2": {"copies_by_their_bonds": {"O to 3 Ru": 16}}, "search": "The learned potential PET-MAD began 18 scans and 40 guesses with the bonds half made, tried tops in 80 further arrangements of the spectators, and refined the lowest. DFT tried 3 of its lowest paths, and a lower one may exist. Moves between sites, of the spectators too, are taken to be faster than the step.", "known_errors": ["Against 15 barriers of small molecules on Ru, Rh, Ir and NiAl, derived from measurements (three are those of functionals that match molecular beams, one of them RPBE), the mean absolute error was 0.41 eV (46% of the mean size) in rev-vdW-DF2, 0.50 (55%) in r²SCAN+rVV10, 0.35 (39%) in optB88-vdW and 0.16 (18%) in RPBE. On average rev-vdW-DF2 put the 7 from the gas 0.56 eV (77%) too low, the 5 splittings on the surface 0.29 eV (31%) too low and the 3 recombinations 0.28 eV (22%) too high. In rev-vdW-DF2, 29 differences between them of over 0.2 eV (0.87 on average) were 58% off, and 86% had the right sign. So rev-vdW-DF2 missed our pass mark (0.2 eV and 25%, with differences under 50% off and 85% right in sign). RPBE met it. Trends between faces are barely tested. No measured case had a halogen, a precursor or a large ligand, or was on Mo or a silicide.", "In all 26 whole reactions that were checked against tabulated enthalpies (of metal halides, carbonyls and RuO₄), all four methods put the way from the gaseous precursor to the film too far uphill, by a mean 1.6 to 1.9 eV a molecule (47% to 57% of the mean size). Their spread doesn't show this error, and how it's shared among the steps is unknown.", "That check is of clean faces. Among spectators only two values were checked, water's binding among O on Ru and CO's barrier to burning among O on Rh (with 0.44 of a layer, against the measured 0.5), and the mean absolute error was 0.18 eV (20% of the mean size) in rev-vdW-DF2, 0.33 (37%) in r²SCAN+rVV10, 0.18 (21%) in optB88-vdW and 0.27 (30%) in RPBE. These are too few for a pass.", "A lower arrangement may exist. A fragment that is no step's reactant has seldom had such a start.", "Of 161 random states and tops on covered faces, a search twice as long from another seed found one lower by over 0.1 eV for 29 (18%), by 1.12 eV at most, and only a higher one for 25. It found one for 1 of the 2 that had none.", "In 14 random cases with no spin in the narrower cells, VASP's r²SCAN+rVV10 gave the saddles' heights over their two ends within 0.008 eV of this program's on average (1.0% of their mean size), and 0.04 eV at worst."], "outcome": "The top is a saddle that was converged on DFT's forces, with a negative curvature along its mode. DFT relaxations from its two sides gave the structures before and after it. Those could stop at 0.05 eV/Å, so either may be a shelf and no true minimum.", "top_above_the_reactants_eV": {"covered": {"rev-vdW-DF2": 0.25, "r²SCAN+rVV10": 0.21, "optB88-vdW": 0.26, "RPBE": 0.35, "range": "0.14 eV, 52% of their mean size (0.05 eV without RPBE)"}, "clean": {"rev-vdW-DF2": 0.26, "r²SCAN+rVV10": 0.28, "optB88-vdW": 0.24, "RPBE": 0.3}}, "top_above_the_free_molecule_eV": {"covered": {"rev-vdW-DF2": -1.2, "r²SCAN+rVV10": -1.83, "optB88-vdW": -1.19, "RPBE": 1.45, "range": "3.28 eV, 231% of their mean size (0.64 eV without RPBE)", "signs": "differ, but only by RPBE's"}, "clean": {"rev-vdW-DF2": -3.14, "r²SCAN+rVV10": -3.71, "optB88-vdW": -2.98, "RPBE": -0.78}}, "rise_of_the_top_from_the_clean_face_eV": {"rev-vdW-DF2": 1.94, "r²SCAN+rVV10": 1.88, "optB88-vdW": 1.79, "RPBE": 2.23, "range": "0.44 eV, 22% of their mean size (0.15 eV without RPBE)", "signs": "agree"}, "entrance": "PET-MAD pressed the molecule through the layer onto the slab and lifted it off in several ways, and DFT relaxed only the highest point of the lowest one or two, with the height of its centre held and springs that keep its bonds from stretching far, which can raise it. A point whose layer then moved by over 0.8 Å is passed over, so the easiest way in may be lower. It lay 3.0 Å from the slab, and at 0.28 eV against the free molecule in rev-vdW-DF2. It was still 1.5 Å above the layer there, so that energy probably comes from bending the molecule or rearranging the layer, which weren't told apart. It may be a real cost of getting ready to bind, or may be the search's.", "rates": {"about": "By transition-state theory, at kT/h over the highest in free energy of the top and the two sides, with no tunnelling, diffusion or count of equivalent paths. Where two fragments meet, a constant is per site, and is to be multiplied by both coverages. The adsorbate's atoms vibrate harmonically on a rigid slab, with imaginary modes and those under 50 cm⁻¹ raised to that, which understates the entropy of what is loosely bound. They leave out the layer's own vibrations and the entropy of its arrangements. The products apart have no energy here, so no rise to them is counted.", "°C": [200, 300, 400], "forward": {"rev-vdW-DF2_zero_point_change_to_the_top_eV": -0.01, "rev-vdW-DF2_prefactor_over_the_top_at_300_°C_per_s": "3.7e+12", "log10_rate_constant_per_s": {"rev-vdW-DF2": [10.0, 10.5, 10.8], "r²SCAN+rVV10": [10.5, 10.8, 11.1], "optB88-vdW": [9.9, 10.4, 10.8], "RPBE": [8.9, 9.6, 10.0], "range": [1.6, 1.2, 1.1], "range_without_RPBE": [0.6, 0.4, 0.3]}}, "from_the_gas": {"about": "Of an ideal gas that is trapped at every collision, and then either leaves or takes this step, on 15 sites a nm². It assumes a free way to where the path begins, which may be a ready hole in the layer, so the real chance may be orders of magnitude lower.", "collisions_per_site_and_s_at_10_Pa": [5200.0, 4700.0, 4400.0], "log10_chance_per_collision_if_the_way_in_is_free": {"rev-vdW-DF2": [0.0, 0.0, 0.0], "r²SCAN+rVV10": [0.0, 0.0, 0.0], "optB88-vdW": [0.0, 0.0, 0.0], "RPBE": [-22.5, -19.6, -17.6], "range": [22.5, 19.6, 17.6], "range_without_RPBE": [0.0, 0.0, 0.0]}}}, "in_rev-vdW-DF2": {"apart": {"Ru(tmm)(CO)3*": "Ru to 3 Ru; C to 1 Ru (×2)"}, "along_the_path": {"before": {"eV_against_the_top_on_the_structures_mesh": -0.07, "parting_Ru1–C12_Å": 2.21, "bonded": "Ru to 3 Ru; C to 1 Ru (×2)"}, "top": {"eV_against_the_top_on_the_structures_mesh": 0.0, "parting_Ru1–C12_Å": 2.72, "bonded": "Ru to 3 Ru; C to 2 Ru; C to 1 Ru"}, "after": {"eV_against_the_top_on_the_structures_mesh": -0.07, "parting_Ru1–C12_Å": 3.11, "bonded": "Ru to 3 Ru; C to 3 Ru; C to 1 Ru"}}, "at_the_top": {"bonds_to_the_slab_Å": {"Ru1–Ru(s)": [2.74, 2.79, 2.98], "C12–Ru(s)": [1.95, 2.49], "C14–Ru(s)": [2.17]}, "own_bonds_Å": {"Ru1–C2": 2.22, "Ru1–C5": 2.08, "C2–C5": 1.43, "Ru1–C6": 2.49, "C5–C6": 1.45, "Ru1–C9": 2.25, "C5–C9": 1.42, "C12–O13": 1.17, "Ru1–C14": 1.97, "C14–O15": 1.18, "Ru1–C16": 1.88, "C16–O17": 1.15}, "bader_charge_e": -0.06, "bader_charges_e": {"Ru1": 0.66, "C2": -0.09, "C5": -0.06, "C6": -0.22, "C9": -0.11, "C12": 0.77, "O13": -1.07, "C14": 0.8, "O15": -1.08, "C16": 0.99, "O17": -1.07}, "work_function_eV": {"the_layer_alone": 6.42, "with_it": 5.64}, "wavenumbers_cm-1": "101i 62 75 80 89 113 116 123 145 158 171 218 258 280 332 376 386 392 410 413 426 444 469 490 500 556 712 724 789 812 883 935 956 958 980 1027 1089 1339 1361 1412 1467 1468 1823 1858 2018 3042 3047 3048 3139 3140 3143", "to_the_nearest_spectators_Å": ["H7–O(l) 2.11", "H8–O(l) 2.16", "C12–O(l) 2.76"], "structure_Å": "Ru1 0.00 0.00 2.33; C2 0.32 1.38 4.03; H3 -0.22 1.05 4.92; H4 0.18 2.43 3.75; C5 1.49 0.69 3.61; C6 2.18 1.19 2.44; H7 2.19 2.28 2.37; H8 3.14 0.70 2.27; C9 1.50 -0.71 3.84; H10 2.28 -1.33 3.37; H11 1.02 -1.13 4.73; C12 0.32 -2.61 1.63; O13 0.36 -3.18 2.65; C14 -1.56 1.17 2.02; O15 -2.41 1.71 2.63; C16 -1.27 -0.98 3.30; O17 -2.03 -1.54 3.96; Ru(s) -1.07 0.82 -0.06; Ru(s) 0.28 -1.53 0.01; Ru(s) 1.61 0.82 -0.04; Ru(s) 1.64 -3.86 -0.06; O(l) 1.62 3.92 1.16; O(l) 4.28 -0.74 1.15; O(l) 3.00 -3.05 1.17"}}, "notes": ["On the clean face, the saddle's mode hardly changes the reacting Ru–C distance, so it's mainly another motion, such as a turn, a slide or an approach to the slab.", "In RPBE the reactant lies above the free molecule at this structure, so barriers and rates from that state mean little there."], "doubts": ["Some of these results are doubtful; see the notes after them."], "notes_on_the_results": {"doubts": ["In rev-vdW-DF2 1 of 5 starts of Ru(tmm)(CO)3* on the clean face didn't stay as they were. The lowest of those became Ru(tmm)(CO)2* + CO*, 0.20 eV below the given state, which may be short-lived."]}, "run_times": ["a search for a fragment's layers with the learned potential PET-MAD (137 atoms): 3,325 s on 16 vCPUs (AMD EPYC).", "anneals by molecular dynamics, and relaxations with a learned potential, and not DFT (116 atoms): 103 s on one shared H100.", "relaxations with a learned potential, and not DFT (116 atoms): 1 s on one shared H100.", "rev-vdW-DF2 relaxation of a slab in our DFT code, 4 runs (116 atoms): 72 to 121 s each on 16 vCPUs (AMD EPYC).", "rev-vdW-DF2 single point on a slab in our DFT code, with a search for lower electronic states, 4 runs (116 to 133 atoms): 48 to 1,440 s each on 16 vCPUs (AMD EPYC).", "a search for a fragment's poses with the learned potential PET-MAD (117 atoms): 906 s on 16 vCPUs (AMD EPYC).", "a search for a step's saddles with the learned potential PET-MAD, 3 runs (117 to 133 atoms): 899 to 3,824 s each on 16 vCPUs (AMD EPYC).", "a search for a fragment's poses among spectators with the learned potential PET-MAD (133 atoms): 1,175 s on 16 vCPUs (AMD EPYC).", "rev-vdW-DF2 search for a saddle and its ends in our DFT code, with the learned potential PET-MAD choosing the steps (133 atoms): 3,013 s on 16 vCPUs (AMD EPYC).", "r²SCAN+rVV10 single point on a slab in our DFT code, with a search for lower electronic states, 2 runs (116 to 133 atoms): 282 to 512 s each on 16 vCPUs (AMD EPYC).", "optB88-vdW single point on a slab in our DFT code, with a search for lower electronic states, 2 runs (116 to 133 atoms): 92 to 181 s each on 16 vCPUs (AMD EPYC).", "RPBE single point on a slab in our DFT code, with a search for lower electronic states, 2 runs (116 to 133 atoms): 85 to 198 s each on 16 vCPUs (AMD EPYC).", "rev-vdW-DF2 force constants of an adsorbate by finite differences in our DFT code, 3 runs (133 atoms): 1,826 to 2,215 s each on 16 vCPUs (AMD EPYC)."]}